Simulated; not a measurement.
{"formula": "Au", "space_group": "P6_3/mmc", "property": "optical response and colour of a metal", "method": {"name": "r²SCAN", "program": "dft", "known_error": "In our tests on 21 metals, its reflectance near 633 nm missed the measured one by 4 percentage points in the median, but by 19 to 28 in copper, TiN and AuAl₂, and in an earlier test by 38 in VN."}, "notes": ["The spectrum is that of independent particles, without local fields or spin–orbit coupling. The free electrons' damping isn't calculated, but taken as 0.1 eV. The transitions between bands are smeared by 0.1 eV, and their lifetimes, which would smooth peaks and dips, are left out.", "A reflectance is a flat surface's at normal incidence, and the colour is that of its mirror reflection in daylight. They and ε are means over polarisations. The film is free-standing and has that mean ε, and the sunlight is AM1.5G. The sphere is far smaller than the wavelength, and a value for a range is a mean over photon energy.", "r²SCAN puts the filled d bands of Au too high, so any transitions from them begin too low, in a true metal by some tenths of an eV.", "The lowest plasmon is taken as the first energy at which ε₁ rises through zero with an ε₂ under 2, or under 5 if that zero is sharp. The strongest peak of energy loss can lie far higher. Over 8 eV ε₁ often grazes zero, so the plasmon can be many eV wide, and another zero could have counted. Its energy hasn't been tested against measurement."], "values": {"unscreened_plasma_energy_of_free_electrons_eV": 9.11, "least_unscreened_plasma_energy_over_polarisations_eV": 9.0, "polarisation_of_plasmon_and_onset": "none, as they are those of the mean ε", "lowest_plasmon_eV": 22.75, "interband_onset_eV": 1.73, "reflectance_percent": {"450 nm": 51, "550 nm": 52, "633 nm": 81, "650 nm": 87}, "permittivity_at_633_nm": {"ε1": -8.4, "ε2": 3.1}, "interband_ε2": {"0.5 eV": 0.04, "0.75 eV": 0.08, "1 eV": 0.19, "1.25 eV": 0.6, "1.5 eV": 0.92, "2 eV": 2.6, "3 eV": 7.4, "5 eV": 4.4}, "plasmonic_quality_−ε1/ε2_at_633_nm": 2.7, "colour_CIELAB": {"L*": 79, "a*": 12, "b*": 5, "C*": 13}, "sunlight_absorbed_by_an_opaque_piece_percent": 21, "daylight_through_a_10_nm_film_percent": 48, "width_of_hyperbolic_range_eV": 0.0, "absorption_of_a_small_sphere_in_water_um2_per_um3": {"400 to 700 nm": 31, "700 to 1350 nm": 0.89}, "mean_interband_ε2_from_800_to_2500_nm": 0.36}, "measured": ["Measured on Au (Fm-3m): plasma energy 9 eV (Drude, interband term separate).", "Measured on Au (Fm-3m): plasma energy 9.03 eV.", "Measured on Au (Fm-3m): plasma energy 9.03 eV (by Drude fit to optical constants)."], "structure": {"cell": {"a": 2.887, "c": 4.868}, "sites": [["Au", "2c", "1/3", "2/3", 0.25]], "relaxed_in": "r²SCAN", "starting_structure": "a calculated one from the Open Quantum Materials Database"}, "ground_state": {"method": "r²SCAN", "program": "dft", "energy_above_hull_meV_per_atom": 4, "magnetic_order": "none"}, "notes_on_the_results": {"notes": ["The free electrons' plasma energy is 9.11 eV (9.2 across c and 9.0 along c). The mean ε₁ first rises through zero at 4.99 eV, but with an ε₂ of 4.5 that is too damped to count as a plasmon. With such a loss a zero counts only if its width is under a fifth of its energy, and this one's width is more than that energy. The lowest zero that is sharp, or has little loss, is the plasmon at 22.75 eV.", "Up to 8 eV, the mean ε₂ of the transitions between bands has a local peak of 8.1 at 2.6 eV. It first reaches 1 at 1.73 eV. A clear window, in which it stays under 1 just above the plasmon, is looked for only where the plasmon lies under 5 eV.", "At 633 nm, depending on the polarisation, it reflects 80% across c and 84% along c, a contrast of 4 points.", "Between 0.5 and 5 eV, a small sphere of it in water absorbs with its most prominent peak at 2.05 eV, where its cross-section for each volume is 43 μm² per μm³ and ε is −4.2 + 3.4i for the polarisation that absorbs most. By 5 eV that cross-section has risen further, to 74. The sphere's plasmon needs ε₁ near −3.5 and a small ε₂.", "From 4.80 eV to 5.34 eV, ε₁ is negative for one polarisation and positive for another. But to count as hyperbolic it has to be larger in size than ε₂ in both, and no such range is 0.05 eV wide. Within that stretch it comes nearest at 5.10 eV, where ε is 0.40 + 4.5i across c and −0.36 + 4.2i along c.", "The remaining notes are on the crystal's structure and ground state.", "r²SCAN puts another form of this element lower, and its energy above the hull is measured from that."]}, "run_times": {"this_property": ["r²SCAN single point with independent-particle optics (2 atoms, 2,025 k-points, 12 empty bands): 4.2 min on 4 vCPUs (AMD EPYC)."]}}